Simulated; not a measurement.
{"formula": "RbNbO(P2O7)", "space_group": "P2_1/c", "property": "Bader charges", "method": {"name": "r²SCAN, with Bader's analysis of the density", "program": "our DFT code", "known_error": "In our tests on over 100 crystals, our DFT code's and VASP's mean charges of an element differed by 0.01 e in the median, and by about 0.3 e at most, in perchlorates, where our DFT code's match a calculation with all the electrons."}, "notes": ["Sites are numbered by element in the order of the structure's list, and are given only where an element's atoms differ by 0.05 e or more.", "A Bader charge is not an oxidation state: in a salt it's usually smaller, and in an alloy it also counts how the atoms share the space.", "Our own script averages the atoms' charges, and gives any maximum of the density on a bond between two like atoms of a non-metal or metalloid to those atoms.", "The remaining notes are on the crystal's structure and ground state.", "A real form can lie above another if it is made at high pressure or temperature. DFT can also misrank two forms, as r²SCAN puts rutile above anatase, and hcp Co above bcc.", "In a wide-gap oxide of Ti, V, Nb, Ta, Mo or W, the gap in r²SCAN is typically 0 to 15% below the measured edge of absorption, by our tests."], "caution": "The crystal's structure or ground state is in some doubt; see the notes after the results.", "values": {"mean_charges_e": {"Rb": 0.92, "Nb": 2.91, "P": 3.9, "O": -1.45}, "charges_of_unlike_sites_e": {"O1": -1.61, "O2": -1.48, "O3": -1.56, "O4": -1.49, "O5": -1.55, "O6": -1.48, "O7": -1.49, "O8": -0.97}, "mean_basin_volumes_Å3": {"Rb": 27.1, "Nb": 9.3, "P": 2.8, "O": 17.0}}, "structure": {"cell": {"a": 5.206, "b": 12.035, "c": 13.001, "beta": 113.3}, "sites": [["Rb", "4e", 0.1999, 0.1279, 0.4585], ["Nb", "4e", 0.4188, 0.1119, 0.1756], ["P", "4e", 0.0964, 0.7009, 0.8368], ["P", "4e", 0.1186, 0.0688, 0.87], ["O", "4e", 0.0731, 0.1794, 0.7959], ["O", "4e", 0.0819, 0.2108, 0.1369], ["O", "4e", 0.1354, 0.5975, 0.9025], ["O", "4e", 0.172, 0.5231, 0.6526], ["O", "4e", 0.2779, 0.1069, 0.9871], ["O", "4e", 0.2725, 0.513, 0.3249], ["O", "4e", 0.3713, 0.7454, 0.346], ["O", "4e", 0.465, 0.621, 0.1809]], "relaxed_in": "r²SCAN", "starting_structure": "a calculated one from the Materials Project"}, "ground_state": {"method": "r²SCAN", "program": "our DFT code", "energy_above_hull_meV_per_atom": 14, "magnetic_order": "none"}, "notes_on_the_results": {"notes": ["The basins leave out 5% of the cell, where the density is under 0.001 electrons per bohr³.", "The remaining notes are on the crystal's structure and ground state.", "The crystal lies 14 meV per atom above another structure of this formula, one from OQMD in space group C2/m."]}, "run_times": {"this_property": ["Our DFT code, r²SCAN single point with Bader charges (48 atoms, 63 k-points): 39 s on 16 vCPUs (AMD EPYC)."]}}